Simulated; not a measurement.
{"formula": "CaHgPb", "space_group": "P6_3/mmc", "property": "phonon-limited electrical resistivity", "method": {"name": "An attempt at harmonic phonons and their coupling to the electrons by linear response in PBEsol, with spin–orbit coupling", "program": "dft", "known_error": "In our tests on 16 heavy metals it gave 0.6 to 1.3 times the measured resistivities, and typically 0.85 times."}, "notes": ["The second relaxation has no spin–orbit coupling.", "It's in PBEsol since we don't run r²SCAN's linear response with spin–orbit coupling.", "The remaining notes are on the crystal's structure and ground state.", "A real form can lie above another if it is made at high pressure or temperature. DFT can also misrank two forms, as r²SCAN puts rutile above anatase, and hcp Co above bcc."], "caution": "The crystal's structure or ground state is in some doubt; see the notes after the results.", "values": {"resistivity_300K_microohm_cm": null}, "structure": {"cell": {"a": 4.974, "c": 7.978}, "sites": [["Ca", "2a", 0, 0, 0], ["Hg", "2c", "1/3", "2/3", 0.25], ["Pb", "2d", "1/3", "2/3", 0.75]], "relaxed_in": "r²SCAN", "starting_structure": "a calculated one from the Materials Project"}, "ground_state": {"method": "r²SCAN", "program": "dft", "energy_above_hull_meV_per_atom": 96, "magnetic_order": "none"}, "notes_on_the_results": {"notes": ["No value is given. In PBEsol it has an imaginary harmonic phonon, of 7.6i meV at Γ. The crystal may distort, or be held by its atoms' own motion, or the functional may be wrong. In that phonon, Hg has 53% of the atoms' mean square displacement and Pb 46%. That displacement is 100% along c. Of the mean square motion between Hg and its nearest neighbours (Pb), nearly all is across the bonds. For the linear response, the crystal was first relaxed again in PBEsol, where its volume is 5.9% smaller and its cell's proportions change by 13%.", "The remaining notes are on the crystal's structure and ground state.", "The crystal lies 96 meV per atom above another structure of this formula, one built by analogy with a form of CaHgSn, in space group P6_3mc."]}, "run_times": {"this_property": ["PBEsol single point, 2 runs (6 atoms): 5 s (75 k-points) and 8 s (700 k-points) on 4 vCPUs (Intel Xeon).", "PBEsol relaxation, 3 runs (6 atoms): from 8 s (320 k-points, 2 steps) to 15 s (700 k-points, 5 steps) on 4 vCPUs (Intel Xeon), summing to 36 s.", "PBEsol+SOC DFPT electron–phonon coupling with its ground state, Boltzmann resistivity and Eliashberg equations, stopped early after an imaginary phonon (6 atoms, 144 k-points, 18-point q-mesh): 3.9 min on 60 vCPUs (Intel Xeon).", "Together these used 3.9 vCPU-hours."]}}